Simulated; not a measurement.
{"formula": "ScPdPt6", "space_group": "P4/mmm", "property": "optical response and colour of a metal", "method": {"name": "r²SCAN", "program": "dft", "known_error": "In our tests on 21 metals, its reflectance near 633 nm missed the measured one by 4 percentage points in the median, but by 19 to 28 in copper, TiN and AuAl₂, and in an earlier test by 38 in VN."}, "notes": ["The spectrum is that of independent particles, without local fields or spin–orbit coupling. The free electrons' damping isn't calculated, but taken as 0.1 eV. The transitions between bands are smeared by 0.1 eV, and their lifetimes, which would smooth peaks and dips, are left out.", "A reflectance is a flat surface's at normal incidence, and the colour is that of its mirror reflection in daylight. They and ε are means over polarisations. The film is free-standing and has that mean ε, and the sunlight is AM1.5G. The sphere is far smaller than the wavelength, and a value for a range is a mean over photon energy.", "The lowest plasmon is taken as the first energy at which ε₁ rises through zero with an ε₂ under 2, or under 5 if that zero is sharp."], "values": {"unscreened_plasma_energy_of_free_electrons_eV": 5.23, "least_unscreened_plasma_energy_over_polarisations_eV": 4.39, "polarisation_of_plasmon_and_onset": "across c", "lowest_plasmon_eV": null, "interband_onset_eV": null, "reflectance_percent": {"450 nm": 64, "550 nm": 63, "633 nm": 62, "650 nm": 63}, "permittivity_at_633_nm": {"ε1": -5.4, "ε2": 26}, "interband_ε2": {"0.5 eV": 128, "0.75 eV": 82, "1 eV": 43, "1.25 eV": 35, "1.5 eV": 26, "2 eV": 25, "3 eV": 15, "5 eV": 6.8}, "plasmonic_quality_−ε1/ε2_at_633_nm": 0.21, "colour_CIELAB": {"L*": 84, "a*": -1, "b*": 0, "C*": 1}, "sunlight_absorbed_by_an_opaque_piece_percent": 30, "daylight_through_a_10_nm_film_percent": 16, "width_of_hyperbolic_range_eV": 0.0, "absorption_of_a_small_sphere_in_water_um2_per_um3": {"400 to 700 nm": 13, "700 to 1350 nm": 3.7}, "mean_interband_ε2_from_800_to_2500_nm": 58}, "structure": {"cell": {"a": 3.932, "c": 8.009}, "sites": [["Sc", "1a", 0, 0, 0], ["Pd", "1b", 0, 0, 0.5], ["Pt", "1c", 0.5, 0.5, 0], ["Pt", "1d", 0.5, 0.5, 0.5], ["Pt", "4i", 0, 0.5, 0.2493]], "relaxed_in": "r²SCAN", "starting_structure": "a calculated one from the Alexandria database"}, "ground_state": {"method": "r²SCAN", "program": "dft", "energy_above_hull_meV_per_atom": 5, "magnetic_order": "none"}, "notes_on_the_results": {"notes": ["The free electrons' plasma energy is 5.23 eV (5.6 across c and 4.4 along c). The plasmon is given for light polarised across c, where the crystal conducts best. That polarisation's ε₁ first rises through zero at 7.78 eV, but with an ε₂ of 3.5 that is too damped to count as a plasmon. With such a loss a zero counts only if its width is under a fifth of its energy, and this one's width is 7.22 eV. That polarisation has no plasmon up to 24 eV.", "For light polarised across c, the ε₂ of the transitions between bands is already over 1 at 0.3 eV, the lowest energy that is looked at, so no onset is given.", "At 633 nm, by axis, ε is −8.3 + 23i across c and 0.34 + 31i along c. Depending on the polarisation, it reflects 64% across c and 60% along c, a contrast of 3 points by the unrounded values.", "The absorption of a small sphere of it in water has no strong, clear peak between 0.5 and 5 eV, but rises to 77 μm² per μm³ by 5 eV. The sphere's plasmon needs ε₁ near −3.5 and a small ε₂.", "From 1.78 eV to 1.99 eV, ε₁ is negative for one polarisation and positive for another. But to count as hyperbolic it has to be larger in size than ε₂ in both, and no such range is 0.05 eV wide. Within that stretch it comes nearest at 1.86 eV, where ε is −9.2 + 23i across c and 0.91 + 29i along c."]}, "run_times": {"this_property": ["r²SCAN single point with independent-particle optics (8 atoms, 486 k-points, 149 bands, k·p interpolation between the k-points): 1.7 min on 4 vCPUs (AMD EPYC)."]}}